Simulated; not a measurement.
{"formula": "ZnS", "space_group": "P3m1", "property": "refractive index and optical absorption", "method": {"name": "r²SCAN by independent particles, moved to HSE06's gap, without excitons, local fields, phonons or spin–orbit coupling", "program": "dft", "known_error": "In our tests on 54 crystals with direct gaps over 1.2 eV, it missed the refractive index measured below the gap by 3% on average, while Abbe numbers were about a quarter too high, and absorption near the edge was often only half the measured."}, "notes": ["The onsets share the error of HSE06's gap. In our tests on 150 semiconductors to which it gave 1 to 4 eV, HSE06 missed the measured gap by 0.3 eV on average, and was up to about 1 eV too narrow in ionic ones.", "The remaining notes are on the crystal's structure and ground state.", "The gap in r²SCAN is typically 20 to 30% too narrow, by our tests."], "values": {"refractive_index_at_long_wavelengths": 2.28, "electronic_permittivity": 5.21, "refractive_index_at_589_nm": 2.37, "birefringence_at_long_wavelengths": 0.004, "birefringence_at_589_nm": 0.005, "abbe_number": 20, "onset_of_direct_absorption_at_1_per_μm_eV": 3.42, "onset_above_band_gap_eV": 0.03, "onset_of_direct_absorption_at_10_per_μm_eV": 4.6, "direct_absorption_at_589_nm_per_μm": 0, "efficiency_of_an_ideal_solar_cell_0.5_μm_thick_by_direct_absorption_percent": 1.6}, "measured": ["Measured on ZnS (sphalerite, F-43m): electronic permittivity 5.2.", "Measured on ZnS (F-43m): electronic permittivity 5.13.", "Measured on ZnS (phase not stated): electronic permittivity 5.", "Measured on ZnS (β, F-43m): refractive index 2.4.", "Measured on ZnS (phase not stated): refractive index 2.356 (298 K).", "Measured on ZnS (cubic, F-43m): refractive index 2.35 (at 633 nm, bulk).", "Measured on ZnS (wurtzite, P63mc): size of the birefringence 0.004 (single crystal, at 1400 nm)."], "structure": {"cell": {"a": 3.81, "c": 56.043}, "sites": [["Zn", "1a", 0, 0, 0], ["Zn", "1a", 0, 0, 0.1112], ["Zn", "1a", 0, 0, 0.2778], ["Zn", "1a", 0, 0, 0.389], ["Zn", "1a", 0, 0, 0.5555], ["Zn", "1a", 0, 0, 0.7778], ["Zn", "1b", "1/3", "2/3", 0.0556], ["Zn", "1b", "1/3", "2/3", 0.2222], ["Zn", "1b", "1/3", "2/3", 0.4445], ["Zn", "1b", "1/3", "2/3", 0.611], ["Zn", "1b", "1/3", "2/3", 0.7223], ["Zn", "1b", "1/3", "2/3", 0.8889], ["Zn", "1c", "2/3", "1/3", 0.1667], ["Zn", "1c", "2/3", "1/3", 0.3334], ["Zn", "1c", "2/3", "1/3", 0.5], ["Zn", "1c", "2/3", "1/3", 0.6667], ["Zn", "1c", "2/3", "1/3", 0.8333], ["Zn", "1c", "2/3", "1/3", 0.9445], ["S", "1a", 0, 0, 0.0696], ["S", "1a", 0, 0, 0.2361], ["S", "1a", 0, 0, 0.3473], ["S", "1a", 0, 0, 0.5139], ["S", "1a", 0, 0, 0.7361], ["S", "1a", 0, 0, 0.9584], ["S", "1b", "1/3", "2/3", 0.0139], ["S", "1b", "1/3", "2/3", 0.1806], ["S", "1b", "1/3", "2/3", 0.4029], ["S", "1b", "1/3", "2/3", 0.5694], ["S", "1b", "1/3", "2/3", 0.6806], ["S", "1b", "1/3", "2/3", 0.8472], ["S", "1c", "2/3", "1/3", 0.1251], ["S", "1c", "2/3", "1/3", 0.2917], ["S", "1c", "2/3", "1/3", 0.4584], ["S", "1c", "2/3", "1/3", 0.6249], ["S", "1c", "2/3", "1/3", 0.7917], ["S", "1c", "2/3", "1/3", 0.9029]], "relaxed_in": "r²SCAN", "starting_structure": "a calculated one from the Materials Project"}, "ground_state": {"method": "r²SCAN", "program": "dft", "energy_above_hull_meV_per_atom": 0, "magnetic_order": "none"}, "notes_on_the_results": {"notes": ["Every transition is moved up by 0.67 eV, which makes the least direct gap 3.39 eV, as in HSE06. That is also its band gap.", "The transition across r²SCAN's least direct gap, at Γ, is allowed: its Kane energy 2|p|²/m is 11.11 eV, as a mean over polarisations. That is summed over the 7 transitions within about 0.03 eV of the lowest.", "The polarisations' onsets lie close together: their spread, from where one reaches 1 per μm to where all do, is 0.02 eV.", "Up to 10 eV, the mean ε₂, smoothed by 0.1 eV, has peaks of 15 at 7.1 eV and 8.9 at 8.8 eV."]}, "run_times": {"this_property": ["HSE06 single point with band energies (36 atoms, 36 k-points, bands at 1 k-point): 66 s on 32 vCPUs (AMD EPYC).", "r²SCAN single point with independent-particle optics (36 atoms, 64 k-points, 298 bands, k·p interpolation between the k-points): 57 s on 16 vCPUs (AMD EPYC).", "r²SCAN single point with independent-particle optics (36 atoms, 64 k-points, 1 k-point for the optics, 64 empty bands): 37 s on 16 vCPUs (AMD EPYC).", "Together these used 60 vCPU-minutes."]}}